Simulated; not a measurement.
{"formula": "Tm2Si2O7", "space_group": "C2/m", "property": "large polarons", "method": {"name": "r²SCAN, by Fröhlich's model and Feynman's solution of it, from the band masses, the Born charges and the vibrations at Γ", "program": "our DFT code", "known_error": "In our tests on six simple semiconductors and halides, the electrons' coupling lay within 20% of the value that follows from measurements in five (listed by Devreese, arXiv:cond-mat/0004497) and was half of it in CuCl (whose measured phonon we took from memory), and holes, edges of d or f bands and compounds of Pb, Bi or Po weren't tested; none of those tests used our PAW files with 4f in the core."}, "notes": ["With 4f held in the core, the band edges are those of the other electrons, and the real crystal may have a 4f level between them.", "Masses are in electron masses, at the polar phonons' energy from each band edge, and α is the Fröhlich coupling. The model leaves out short-range forces, which can trap a carrier whatever its α.", "Here k is in the reciprocal vectors of the cell that is given.", "The remaining notes are on the crystal's structure and ground state.", "Tm is calculated as trivalent, with its 4f electrons held in the core, so their moment and levels are left out. Its PAW file is pslibrary's, regenerated with an added f projector that was set by agreement with VASP.", "Tm's empty 4f level may really lie below the conduction band, and narrow the gap.", "The gap in r²SCAN is usually too narrow, unless a real 4f level lies inside it."], "caution": "Some of these results are doubtful; see the notes after them.", "values": {"electron_frohlich_coupling": 2.13, "electron_polaron_binding_meV": 156, "electron_polaron_mass_m_e": 0.75, "hole_frohlich_coupling": null, "hole_polaron_binding_meV": null, "hole_polaron_mass_m_e": null, "mean_longitudinal_polar_phonon_meV": 71}, "structure": {"cell": {"a": 6.773, "b": 8.844, "c": 4.718, "beta": 102.02}, "sites": [["Tm", "4g", 0, 0.3073, 0], ["Si", "4i", 0.2201, 0, 0.4117], ["O", "2c", 0, 0, 0.5], ["O", "4i", 0.384, 0, 0.7162], ["O", "8j", 0.2366, 0.1513, 0.2199]], "relaxed_in": "r²SCAN", "starting_structure": "a measured one from the Crystallography Open Database"}, "ground_state": {"method": "r²SCAN", "program": "our DFT code", "energy_above_hull_meV_per_atom": 0, "magnetic_order_without_4f_moments": "none"}, "notes_on_the_results": {"notes": ["ε∞ is 3.04 and ε₀ is 8.40, and 1/ε∞ − 1/ε₀, as a mean over directions, is 0.209. The longitudinal polar modes that screen most lie between 33 and 139 meV. One mean stands for them only roughly.", "Electrons, at Γ: the conductivity mass is 0.50, and α uses ⟨√m⟩² = 0.50. Summed over the polar modes, α is 2.13, and with a mean phonon of 71 meV the length √(ħ/2mω) is 10.4 Å. The polaron is bound by 156 meV, and its mass is 0.75.", "Holes, at Γ: the conductivity mass is 3.0, and α uses ⟨√m⟩² = 3.6. Summed over the polar modes, α is 5.73, and with a mean phonon of 71 meV the length √(ħ/2mω) is 3.8 Å. The polaron is bound by 451 meV, and its mass is 64. With the band's anisotropy, the coupling is taken to add to the polaron's mass as α = 7.52 would in a round band. By direction and band, the masses run from about 1.2 to 7.2 or more, so one mass stands for them only roughly. The polaron's binding and mass are unsure, since so strongly coupled a carrier may well trap itself and hop, which a large polaron's model doesn't describe. None of these numbers for the holes counts as a value, since in r²SCAN another valley at the zone-boundary point k = (0, 0, 0.5), or a flat stretch of the band, lies within 0.05 eV of their edge, and the model leaves that out."]}, "run_times": {"this_property": ["Our DFT code, r²SCAN DFPT Γ-point phonons, permittivity and Born charges with their ground state (11 atoms, 75 k-points): 98 s on 16 vCPUs (AMD EPYC).", "Our DFT code, r²SCAN single point with band energies, 4 runs (11 atoms, 75 k-points): from 6 s (bands at 13 k-points) to 11 s (bands at 105 k-points) on 4 vCPUs (AMD EPYC), summing to 30 s.", "Together these used 28 vCPU-minutes."]}}